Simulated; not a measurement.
{"formula": "Tl4Sc3US8", "space_group": "R-3m", "property": "band gap", "method": {"name": "HSE06, without phonons or spin–orbit coupling", "program": "dft", "known_error": "We have no test on such magnets, and in our tests on four magnetic dioxides of actinides HSE06 missed the measured gap by 0.3 eV on average."}, "notes": ["Spin–orbit coupling, which is left out, may narrow or close this gap.", "In our tests on 202 insulators with thallium, it took 0.15 eV off the gap in the median, and up to 1.0.", "HSE06 with spin–orbit coupling isn't set up here for magnets.", "The remaining notes are on the crystal's structure and ground state.", "A partly filled 5f shell has several states in r²SCAN, and a calculation can end in one that is up to 0.1 eV per atom above the lowest, with another gap and another ranking of the magnetic orders.", "The ground state's moments on uranium are the spins alone, without the orbital moments that spin–orbit coupling brings. The real moments on uranium, and their order, may be quite different, or they may vanish.", "r²SCAN puts the filled 5f levels of uranium too high and the empty ones too low, which can close a gap.", "r²SCAN can give a metal moments that are too large, or that the real one lacks, and can choose the wrong order."], "caution": "The crystal's structure or ground state is in some doubt; see the notes after the results.", "structure": {"cell": {"a": 7.74, "c": 22.554}, "sites": [["Tl", "3a", 0, 0, 0], ["Tl", "9e", 0.5, 0, 0], ["Sc", "9d", 0.5, 0, 0.5], ["U", "3b", 0, 0, 0.5], ["S", "6c", 0, 0, 0.2287], ["S", "18h", 0.1592, 0.8408, 0.1026]], "relaxed_in": "r²SCAN", "starting_structure": "a calculated one from the Alexandria database"}, "values": {"band_gap_eV": 0.21, "gap_type": null, "least_direct_gap_eV": null, "band_gap_with_spin_orbit_eV": null}, "ground_state": {"method": "r²SCAN", "program": "dft", "energy_above_hull_meV_per_atom": 26, "band_gap_eV": 0.0, "band_gap_with_spin_orbit_eV": 0.0, "magnetic_order": "antiferromagnetic", "kind_of_order_is_decided_in_this_method": false}, "notes_on_the_results": {"notes": ["Whether the gap is direct is left open, since the calculated cell, of 32 atoms, is nearly 8 copies of a smaller one, whose bands it folds together.", "The remaining notes are on the crystal's structure and ground state.", "The magnetic order is undecided, since the lowest states are too close to rank with confidence.", "The ground state's bands, in r²SCAN, touch or overlap only slightly, and that functional can close a real gap.", "Spin–orbit coupling takes the ground state's density of states at the Fermi level from 0.09 to 0.26 per eV per atom."]}, "run_times": {"this_property": ["HSE06 single point with band energies, 4 runs (32 atoms, 25 k-points, spin-polarised): from 17 min to 35 min (both of those: bands at 5 k-points) on 32 vCPUs (Intel Xeon), summing to 1.8 h.", "PBEsol+U single point, 2 runs (32 atoms, 4 k-points, spin-polarised): 20 to 28 s each on 4 vCPUs (Intel Xeon).", "PBEsol+U search for the lowest filling of the orbitals (32 atoms, 4 k-points, spin-polarised, light settings): 44 s on 4 vCPUs (Intel Xeon).", "Together these used 59 vCPU-hours."]}}